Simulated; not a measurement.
{"formula": "La2Rh2Zn", "space_group": "P4/mbm", "property": "orbital make-up of the electronic states", "method": {"name": "r²SCAN, with Löwdin's projections of the states", "program": "our DFT code", "known_error": "In our tests on 61 crystals, our DFT code and VASP agreed within 0.05 eV on a centre and 1 point on a share nine times in ten, but another choice of orbitals often changes a share by 10 to 60% of itself, and typically moves a centre by 0.1 eV, or by 0.3 for an early metal's d and 0.7 for a metal's p."}, "notes": ["Our DFT code projects the states on free atoms' orbitals, made orthogonal by Löwdin's method, and our own script averages over energy, so counts and shares are approximate.", "A shell's centre is the mean energy of the middle 80% of its filled states, over all its element's atoms, and its marks are the means around their 10% and 90% points. Its count includes its share of the bonds, so a formally empty shell has one too.", "In our tests against measurement (in arXiv:1505.05245 and arXiv:2007.11150), r²SCAN put the d states of Zn and Cd 1.6 to 3.2 eV too high.", "Energies are from the Fermi level, and states are counted down to −12 eV, or −17 for La 5d and Zn 3d. A shell may have gaps between its marks, so its centre is a mean and needn't be a level. Weight in a distant band can pull a mark far out, and the centre too.", "Densities of states are of both spins, and are converged to about 5%, except beside narrow peaks and in dips. Those at the Fermi level are averaged over about 0.1 eV, so beside a steep edge they take in its tail.", "The rest of the states lies in shells that aren't named, such as most elements' outer s, or in no orbital, as between the atoms. Most metals' empty p shells aren't projected on, so their neighbours' counts and shares take in part of that weight.", "The d shell of La is wide enough to take in part of the neighbours' states, so its weight in the filled states and at the Fermi level can be too high.", "The f shell of La is empty in the free atom, so its count is mixed in from other states, and its weight in the filled states and at the Fermi level depends much on the projection."], "caution": "The crystal's structure or ground state is in some doubt; see the notes after the results.", "structure": {"cell": {"a": 7.435, "c": 4.007}, "sites": [["La", "4g", 0.1723, 0.6723, 0], ["Rh", "4h", 0.3605, 0.8605, 0.5], ["Zn", "2b", 0, 0, 0.5]], "relaxed_in": "r²SCAN", "starting_structure": "a calculated one from the Alexandria database"}, "values": {"filled_shells": {"La 5d": {"electrons_per_atom": 2.3, "centre_eV": -2.34, "lower_mark_eV": -4.4, "upper_mark_eV": -0.3}, "La 4f": {"electrons_per_atom": 0.2, "centre_eV": -1.83, "lower_mark_eV": -3.2, "upper_mark_eV": -0.3}, "Rh 4d": {"electrons_per_atom": 8.4, "centre_eV": -2.24, "lower_mark_eV": -3.3, "upper_mark_eV": -1.1}, "Zn 3d": {"electrons_per_atom": 10.0, "centre_eV": -7.07, "lower_mark_eV": -7.1, "upper_mark_eV": -7.0}}, "states_at_the_fermi_level_per_eV_per_atom": 0.63, "mean_states_per_eV_per_atom_in_ranges_from_the_fermi_level": {"−1.5 to 0 eV": 0.73, "−0.3 to 0 eV": 0.7, "0 to 0.3 eV": 0.73, "0 to 1.5 eV": 0.7}, "shares_at_the_fermi_level_percent": {"La 5d": 41, "Rh 4d": 25, "La 4f": 5, "the rest": 28}, "states_at_the_fermi_level_per_eV_per_atom_of_its_element": {"La 5d": 0.65, "La 4f": 0.085, "Rh 4d": 0.4, "Zn 3d": 0.014}}, "ground_state": {"method": "r²SCAN", "program": "our DFT code", "energy_above_hull_meV_per_atom": 113, "magnetic_order": "none"}, "notes_on_the_results": {"notes": ["Within 1.5 eV of the Fermi level the density of states, per eV and atom and averaged over about 0.1 eV, is highest (1.83) at the lower end of that range. Within 1.5 eV of the Fermi level it is lowest (0.36) at −0.70 eV.", "The remaining notes are on the crystal's structure and ground state.", "Another structure of this formula, one from Alexandria in space group C2/c, lies 92 meV per atom below the crystal."]}, "run_times": {"this_property": ["Our DFT code, r²SCAN single point with density of states (10 atoms, 225 k-points, 1,296-point k-mesh for the density of states): 19 s on 16 vCPUs (Intel Xeon)."]}}